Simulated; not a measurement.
{"formula": "Be2GeSiAs4", "space_group": "I-4", "property": "band gap under pressure", "method": {"name": "r²SCAN, from cells of slightly less and more volume with the shape and atoms relaxed, at 0 K", "program": "dft", "known_error": "In our tests of r²SCAN on nine mostly stiff crystals without moments, the gap's dE/d ln V was on average 1.0 eV from the measured one and its dE/dP 7 meV per GPa, though a soft crystal's error per GPa can be many times that."}, "structure": {"cell": {"a": 5.367, "c": 10.745}, "sites": [["Be", "2a", 0, 0, 0], ["Be", "2c", 0, 0.5, 0.25], ["Ge", "2b", 0, 0, 0.5], ["Si", "2d", 0, 0.5, 0.75], ["As", "8g", 0.2274, 0.2441, 0.1273]], "relaxed_in": "r²SCAN", "starting_structure": "a calculated one from the Open Quantum Materials Database"}, "values": {"gap_slope_with_pressure_meV_per_GPa": -16.5, "gap_slope_with_log_volume_eV": 1.33, "least_direct_gap_slope_with_log_volume_eV": 2.09, "hydrostatic_bulk_modulus_GPa": 80.4}, "ground_state": {"method": "r²SCAN", "program": "dft", "energy_above_hull_meV_per_atom": 0, "band_gap_eV": 0.87, "magnetic_order": "none"}, "notes_on_the_results": {"notes": ["With 2% less and more volume (steps of 0.02 in ln V), and the shape and atoms relaxed, the pressure changes by +1.67 and −1.54 GPa, which is a bulk modulus of 80.4 GPa. Each 1% of volume changes a by 0.34% and c by 0.32%.", "The r²SCAN gap changes by −27 meV when squeezed and by +26 meV when stretched, so dE/d ln V is 1.33 eV and dE/dP is −16.5 meV per GPa.", "The least direct gap changes by −42 meV when squeezed and by +41 meV when stretched, so its dE/d ln V is 2.09 eV and its dE/dP is −26.0 meV per GPa.", "The remaining notes are on the crystal's structure and ground state.", "At its size, the gap in r²SCAN is typically 20 to 40% too narrow, by our tests, and can be under half the real one."]}, "run_times": {"this_property": ["r²SCAN relaxation in a fixed cell, 5 runs (8 atoms, 245 k-points): from 5 s (1 step) to 13 s (3 steps) on 16 vCPUs (AMD EPYC), summing to 41 s.", "r²SCAN single point with band energies, 3 runs (8 atoms, bands at 25 k-points): from 6 s (75 k-points) to 8 s (128 k-points) on 4 vCPUs (AMD EPYC), summing to 22 s.", "Together these used 12 vCPU-minutes."]}}